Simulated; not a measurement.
{"material": "amorphous Be₀.₇Mg₀.₃O₀.₇₃N₀.₁₈ on InAs", "family": "amorphous insulators on silicon, germanium and other cubic channels", "design": {"channel": "InAs", "host": "Be", "guest": "Mg", "share": 0.3, "nitrogen": 0.2}, "what": "one cell of amorphous Be₀.₇Mg₀.₃O₀.₇₃N₀.₁₈", "formula": "Be54Mg23N14O56", "method": "Quenched from the melt with the learned potential PET-MAD, which also gave the vibrations, and relaxed with its cell in r²SCAN (our DFT code). The gap with vibrations is from one snapshot, so its difference from the gap at rest is noisy. A gap is at Γ. It passes over one filled level for every 20 anions, and up to as many empty ones that are spread over fewer than ten atoms. The optical permittivity is from r²SCAN in VASP.", "check_against_measurements": {"summary": "This method failed its check, against internal photoemission from one group on 12 channels and photoemission from seven groups on silicon. Between channels, a change in the insulator's conduction edge over the channel's valence edge was 0.68 eV off (root mean square), where 0.5 was allowed and predicting no change gives 0.70. A change of insulator was 0.69 eV off for electrons, against 0.64, and 0.87 for holes, against 0.92. Without silica, both were about twice as far off as predicting no change. Against internal photoemission, the conduction edges of insulators other than silica lay 0.5 eV too low on silicon, on average, and 0.5 eV too high on germanium. Barriers for holes were 0.7 eV too high on average, and Al₂O₃'s and HfO₂'s on silicon 0.9 to 2.3 eV too high. Nine of the alloy channels weren't compared, SiGe among them. The channel's gap, which the barrier for electrons subtracts, is unchecked, as are the density, the permittivity and the bonds.", "properties": {}}, "caveats": ["By our own rule, a cell is partly crystallised if its cations' strongest Bragg peak is over half a perfect crystal's. Glassy ones have 0.15 to 0.4 of it, and some lie between.", "The hybrid's gaps of these glasses can miss those of real films by about 2 eV either way. Silica's is 9.9 eV against a measured 8.9 (Afanas'ev and Stesmans, 2000)."], "quench_ps": 15.0, "partly_crystallised": false, "density_g_cm3": 2.452, "optical_permittivity_zz": 2.972, "gap_ev": {"r2scan": 3.431, "hse06": 4.295, "dielectric_dependent_pbe0": 5.741, "dielectric_dependent_pbe0_with_vibrations": 5.337}, "cations": {"Be": {"anions_around": 3.407, "median_bond_angstrom": 1.614}, "Mg": {"anions_around": 4.478, "median_bond_angstrom": 2.053}}, "largest_force_left_ev_angstrom": 0.032, "structure_from_learned_potential": {"lattice_angstrom": [[11.382, 0.0, 0.0], [0.0, 11.382, 0.0], [0.0, 0.0, 11.382]], "sites_fractional": [["O", 0.1428, 0.3226, 0.7074], ["N", 0.4401, 0.2584, 0.2549], ["Be", 0.3282, 0.4465, 0.5547], ["N", 0.5371, 0.6897, 0.0213], ["Mg", 0.1539, 0.6079, 0.6516], ["N", 0.7622, 0.9327, 0.0567], ["Be", 0.6391, 0.6983, 0.9272], ["Be", 0.1271, 0.3292, 0.4197], ["Be", 0.3971, 0.3788, 0.309], ["Be", 0.8409, 0.9246, 0.3907], ["Be", 0.4508, 0.8079, 0.0478], ["O", 0.8504, 0.7118, 0.0073], ["O", 0.1222, 0.8941, 0.3526], ["O", 0.0694, 0.247, 0.5082], ["Mg", 0.0204, 0.8933, 0.5062], ["Be", 0.5812, 0.2245, 0.2673], ["N", 0.3236, 0.5975, 0.578], ["O", 0.6113, 0.129, 0.8483], ["Be", 0.9342, 0.0261, 0.822], ["Be", 0.6091, 0.689, 0.1506], ["O", 0.9704, 0.8421, 0.1733], ["O", 0.5893, 0.0574, 0.2365], ["O", 0.9509, 0.5272, 0.9246], ["Be", 0.4936, 0.0567, 0.1296], ["Be", 0.6406, 0.893, 0.9946], ["Mg", 0.5872, 0.506, 0.0149], ["Mg", 0.1227, 0.1548, 0.6479], ["O", 0.6079, 0.9805, 0.4757], ["O", 0.4542, 0.7847, 0.6544], ["Be", 0.9051, 0.2062, 0.975], ["Be", 0.1284, 0.2412, 0.9738], ["O", 0.3739, 0.347, 0.642], ["Be", 0.4063, 0.6564, 0.9442], ["O", 0.5493, 0.3556, 0.8872], ["N", 0.8638, 0.0088, 0.4994], ["O", 0.8425, 0.1074, 0.8954], ["Mg", 0.4774, 0.8013, 0.3215], ["Mg", 0.4633, 0.2563, 0.5123], ["O", 0.6744, 0.822, 0.8799], ["Mg", 0.2638, 0.9807, 0.4466], ["O", 0.154, 0.5569, 0.824], ["Be", 0.2424, 0.059, 0.8423], ["Mg", 0.8261, 0.5695, 0.1313], ["O", 0.1536, 0.9865, 0.5756], ["Be", 0.5639, 0.7813, 0.5716], ["Mg", 0.0388, 0.4153, 0.8015], ["O", 0.4234, 0.4253, 0.433], ["O", 0.4858, 0.058, 0.6573], ["Mg", 0.9491, 0.1626, 0.4296], ["O", 0.162, 0.1123, 0.9389], ["O", 0.685, 0.4499, 0.404], ["Be", 0.8746, 0.0504, 0.6326], ["Be", 0.3074, 0.916, 0.1698], ["Be", 0.5619, 0.2268, 0.9297], ["O", 0.8785, 0.7921, 0.4234], ["Be", 0.3431, 0.4883, 0.1096], ["O", 0.2975, 0.4547, 0.2371], ["O", 0.6172, 0.2058, 0.4043], ["Be", 0.5938, 0.1293, 0.7046], ["Be", 0.72, 0.9616, 0.556], ["N", 0.0027, 0.3001, 0.9486], ["O", 0.826, 0.2829, 0.453], ["O", 0.4386, 0.4043, 0.0651], ["O", 0.9763, 0.6192, 0.1769], ["N", 0.8379, 0.172, 0.1026], ["Mg", 0.5518, 0.5382, 0.478], ["O", 0.6018, 0.2534, 0.6397], ["Be", 0.2041, 0.7839, 0.3824], ["Be", 0.4189, 0.3657, 0.9344], ["O", 0.1974, 0.4175, 0.4956], ["Be", 0.2765, 0.3048, 0.7408], ["Be", 0.712, 0.3135, 0.3796], ["Mg", 0.1022, 0.8954, 0.9475], ["Be", 0.3939, 0.1308, 0.2986], ["Mg", 0.0067, 0.2677, 0.1741], ["N", 0.993, 0.4841, 0.6231], ["O", 0.0822, 0.7209, 0.9867], ["Be", 0.7371, 0.1029, 0.8109], ["O", 0.8054, 0.9726, 0.2682], ["O", 0.3523, 0.7856, 0.9481], ["Mg", 0.5252, 0.3876, 0.7198], ["Be", 0.481, 0.0529, 0.9455], ["Be", 0.4263, 0.6066, 0.6873], ["O", 0.2996, 0.5755, 0.0201], ["Be", 0.1384, 0.9065, 0.6836], ["Be", 0.7957, 0.0645, 0.0244], ["Be", 0.3855, 0.7226, 0.5308], ["O", 0.8819, 0.6747, 0.7605], ["Mg", 0.2267, 0.095, 0.0968], ["O", 0.7044, 0.8119, 0.5959], ["Be", 0.5678, 0.071, 0.3771], ["O", 0.1975, 0.9262, 0.8004], ["Be", 0.9676, 0.7853, 0.7626], ["Mg", 0.7002, 0.613, 0.7111], ["Be", 0.2819, 0.5175, 0.8726], ["Be", 0.9123, 0.5903, 0.6505], ["Be", 0.851, 0.8973, 0.1611], ["N", 0.7362, 0.0488, 0.6807], ["Mg", 0.8473, 0.4471, 0.5043], ["O", 0.3619, 0.0401, 0.1973], ["Be", 0.4468, 0.2743, 0.1161], ["O", 0.3766, 0.8004, 0.1765], ["Be", 0.9764, 0.7181, 0.0831], ["O", 0.3261, 0.8145, 0.4339], ["O", 0.6848, 0.3166, 0.2322], ["O", 0.8653, 0.401, 0.1123], ["O", 0.5187, 0.9444, 0.0314], ["O", 0.7057, 0.5854, 0.8825], ["O", 0.3971, 0.5878, 0.8217], ["Be", 0.3879, 0.0874, 0.7386], ["Be", 0.785, 0.297, 0.1423], ["Be", 0.1982, 0.358, 0.2071], ["O", 0.1805, 0.2659, 0.1064], ["Be", 0.6712, 0.9394, 0.2058], ["Be", 0.8715, 0.0929, 0.218], ["Mg", 0.761, 0.876, 0.7497], ["O", 0.2746, 0.1531, 0.7359], ["Be", 0.9415, 0.4133, 0.0007], ["Mg", 0.2373, 0.7353, 0.0691], ["O", 0.3052, 0.3735, 0.8672], ["O", 0.557, 0.5451, 0.6531], ["O", 0.9865, 0.124, 0.2714], ["Be", 0.7941, 0.7345, 0.5151], ["O", 0.06, 0.7917, 0.6593], ["Be", 0.6691, 0.4598, 0.267], ["O", 0.8019, 0.6081, 0.5635], ["N", 0.1812, 0.9196, 0.1118], ["O", 0.5261, 0.7098, 0.4615], ["N", 0.9229, 0.889, 0.851], ["Mg", 0.7211, 0.1814, 0.5424], ["O", 0.6222, 0.8113, 0.2234], ["Be", 0.8467, 0.6216, 0.8968], ["O", 0.142, 0.6699, 0.3762], ["O", 0.9778, 0.0823, 0.7095], ["Be", 0.07, 0.6062, 0.9176], ["O", 0.3875, 0.0195, 0.8552], ["Mg", 0.9933, 0.7141, 0.3098], ["Mg", 0.3661, 0.8536, 0.7963], ["N", 0.4839, 0.1697, 0.031], ["Mg", 0.2459, 0.5429, 0.3916], ["N", 0.6573, 0.5587, 0.177], ["N", 0.4116, 0.0849, 0.4302], ["O", 0.0977, 0.3538, 0.2936], ["Be", 0.4873, 0.0234, 0.53], ["Be", 0.0931, 0.3771, 0.593], ["Be", 0.8277, 0.8393, 0.9571], ["Be", 0.0895, 0.9054, 0.2144]]}, "structure_after_r2scan": {"lattice_angstrom": [[11.368, -0.158, 0.158], [-0.158, 11.09, -0.154], [0.158, -0.154, 11.488]], "sites_fractional": [["O", 0.1439, 0.3192, 0.7027], ["N", 0.4429, 0.2637, 0.2597], ["Be", 0.3302, 0.4468, 0.5559], ["N", 0.532, 0.6855, 0.0232], ["Mg", 0.1502, 0.6079, 0.6557], ["N", 0.7597, 0.9367, 0.0615], ["Be", 0.6335, 0.6937, 0.9262], ["Be", 0.1345, 0.315, 0.418], ["Be", 0.4011, 0.3872, 0.3158], ["Be", 0.8404, 0.9217, 0.3914], ["Be", 0.4455, 0.8069, 0.0515], ["O", 0.8436, 0.712, 0.0056], ["O", 0.1277, 0.8985, 0.3524], ["O", 0.0738, 0.2327, 0.5057], ["Mg", 0.0206, 0.8881, 0.5046], ["Be", 0.5829, 0.2271, 0.268], ["N", 0.3178, 0.5984, 0.5807], ["O", 0.6092, 0.131, 0.8538], ["Be", 0.9339, 0.0356, 0.8251], ["Be", 0.6006, 0.6894, 0.1517], ["O", 0.9636, 0.8392, 0.1745], ["O", 0.5906, 0.067, 0.2352], ["O", 0.9468, 0.5293, 0.9116], ["Be", 0.491, 0.0568, 0.1328], ["Be", 0.6389, 0.8932, 0.9982], ["Mg", 0.5856, 0.4973, 0.0174], ["Mg", 0.1263, 0.1481, 0.6444], ["O", 0.619, 0.9934, 0.4772], ["O", 0.4511, 0.7795, 0.6611], ["Be", 0.9159, 0.2193, 0.9828], ["Be", 0.1629, 0.2655, 0.9631], ["O", 0.3739, 0.3514, 0.6471], ["Be", 0.4042, 0.6519, 0.9456], ["O", 0.5314, 0.3555, 0.8863], ["N", 0.8688, 0.0077, 0.5017], ["O", 0.8423, 0.1213, 0.9022], ["Mg", 0.4677, 0.7983, 0.321], ["Mg", 0.4694, 0.2623, 0.5145], ["O", 0.6743, 0.8211, 0.8827], ["Mg", 0.2676, 0.9786, 0.45], ["O", 0.1549, 0.5578, 0.8242], ["Be", 0.2416, 0.0586, 0.837], ["Mg", 0.8096, 0.5689, 0.1163], ["O", 0.1552, 0.979, 0.5783], ["Be", 0.5625, 0.7755, 0.5777], ["Mg", 0.0409, 0.4117, 0.801], ["O", 0.4311, 0.4277, 0.4403], ["O", 0.4926, 0.0536, 0.6601], ["Mg", 0.9575, 0.153, 0.4164], ["O", 0.1693, 0.1199, 0.9345], ["O", 0.6986, 0.4548, 0.4013], ["Be", 0.8776, 0.0585, 0.6333], ["Be", 0.2958, 0.9188, 0.178], ["Be", 0.5496, 0.229, 0.9309], ["O", 0.8761, 0.7877, 0.4194], ["Be", 0.338, 0.4951, 0.1163], ["O", 0.3002, 0.4632, 0.2483], ["O", 0.6178, 0.2156, 0.4053], ["Be", 0.6, 0.1315, 0.7068], ["Be", 0.7236, 0.9634, 0.5585], ["N", 0.0232, 0.3109, 0.965], ["O", 0.8355, 0.2783, 0.438], ["O", 0.4302, 0.407, 0.0688], ["O", 0.9635, 0.6075, 0.1661], ["N", 0.8612, 0.1729, 0.1148], ["Mg", 0.563, 0.5414, 0.4765], ["O", 0.6062, 0.2588, 0.6429], ["Be", 0.1983, 0.783, 0.3771], ["Be", 0.4032, 0.3625, 0.9411], ["O", 0.2031, 0.4085, 0.4913], ["Be", 0.2743, 0.3001, 0.7391], ["Be", 0.7208, 0.3144, 0.3733], ["Mg", 0.0979, 0.9069, 0.952], ["Be", 0.3958, 0.133, 0.3054], ["Mg", 0.0412, 0.2295, 0.1581], ["N", 0.9976, 0.482, 0.6211], ["O", 0.0763, 0.7255, 0.9849], ["Be", 0.738, 0.1123, 0.8172], ["O", 0.8007, 0.9708, 0.2726], ["O", 0.3524, 0.7835, 0.9498], ["Mg", 0.5226, 0.3969, 0.7238], ["Be", 0.4815, 0.0497, 0.9453], ["Be", 0.4223, 0.6138, 0.6885], ["O", 0.2896, 0.5725, 0.0222], ["Be", 0.1388, 0.8984, 0.6835], ["Be", 0.8048, 0.0695, 0.0303], ["Be", 0.3822, 0.7219, 0.5315], ["O", 0.8741, 0.6751, 0.7601], ["Mg", 0.2632, 0.0999, 0.0738], ["O", 0.7032, 0.8116, 0.5968], ["Be", 0.5707, 0.0769, 0.3787], ["O", 0.1957, 0.9203, 0.7998], ["Be", 0.963, 0.7868, 0.7657], ["Mg", 0.7039, 0.6126, 0.7111], ["Be", 0.2737, 0.5157, 0.8788], ["Be", 0.915, 0.5903, 0.6496], ["Be", 0.8424, 0.8876, 0.1635], ["N", 0.7391, 0.0555, 0.6853], ["Mg", 0.8622, 0.4477, 0.4939], ["O", 0.364, 0.0396, 0.2059], ["Be", 0.4383, 0.278, 0.1224], ["O", 0.365, 0.7997, 0.1785], ["Be", 0.9698, 0.7178, 0.0808], ["O", 0.3213, 0.8066, 0.4337], ["O", 0.6924, 0.3163, 0.2311], ["O", 0.8153, 0.3991, 0.0531], ["O", 0.5167, 0.9445, 0.0324], ["O", 0.6998, 0.5794, 0.8797], ["O", 0.3943, 0.5782, 0.8229], ["Be", 0.3928, 0.0854, 0.7392], ["Be", 0.7857, 0.2957, 0.1331], ["Be", 0.2083, 0.3557, 0.2132], ["O", 0.2105, 0.2704, 0.1043], ["Be", 0.6685, 0.9456, 0.2069], ["Be", 0.882, 0.0788, 0.2168], ["Mg", 0.7593, 0.8812, 0.7519], ["O", 0.2788, 0.1483, 0.73], ["Be", 0.9363, 0.4188, 0.9922], ["Mg", 0.2286, 0.7412, 0.0666], ["O", 0.283, 0.3579, 0.8812], ["O", 0.5569, 0.555, 0.6504], ["O", 0.0076, 0.0794, 0.2594], ["Be", 0.7945, 0.7314, 0.5148], ["O", 0.0548, 0.7841, 0.6606], ["Be", 0.6706, 0.4608, 0.2679], ["O", 0.8079, 0.6054, 0.5636], ["N", 0.1777, 0.932, 0.1111], ["O", 0.5226, 0.7137, 0.4625], ["N", 0.9198, 0.8954, 0.8537], ["Mg", 0.7225, 0.183, 0.5367], ["O", 0.6121, 0.8162, 0.2227], ["Be", 0.8409, 0.6193, 0.8921], ["O", 0.1296, 0.6667, 0.3745], ["O", 0.9781, 0.0885, 0.7124], ["Be", 0.0663, 0.6085, 0.914], ["O", 0.3869, 0.0203, 0.8558], ["Mg", 0.9879, 0.7093, 0.2988], ["Mg", 0.3612, 0.8498, 0.8002], ["N", 0.4693, 0.1689, 0.0334], ["Mg", 0.2437, 0.5514, 0.4037], ["N", 0.6464, 0.5597, 0.1821], ["N", 0.4187, 0.0844, 0.4343], ["O", 0.1029, 0.3259, 0.2925], ["Be", 0.494, 0.0258, 0.5321], ["Be", 0.0963, 0.3725, 0.5899], ["Be", 0.8233, 0.8417, 0.9571], ["Be", 0.0786, 0.9411, 0.2198]]}, "run_times": ["r²SCAN and HSE06 on the channel's crystal in our DFT code (8 atoms): 52 s on 16 vCPUs (AMD EPYC).", "melt, quench and vibrations of the glass with PET-MAD, 6 runs (147 atoms): 3,899 to 4,101 s each on 4 vCPUs (AMD EPYC).", "r²SCAN relaxation of the glass in our DFT code, 6 runs (147 atoms): 151 to 404 s each on 16 vCPUs (AMD EPYC, Intel Xeon).", "levels of the glass in our DFT code, once with HSE06 and twice with dielectric-dependent PBE0, 6 runs (147 atoms): 211 to 841 s each on 16 vCPUs (AMD EPYC, Intel Xeon).", "melt and quench of the insulator on the channel with PET-MAD, 10 runs (328 atoms): 1,598 to 2,712 s each on 16 vCPUs (AMD EPYC).", "r²SCAN relaxation of the stack in our DFT code, 10 runs (328 atoms): 395 to 664 s each on 16 vCPUs (AMD EPYC, Intel Xeon)."]}